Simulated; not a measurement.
{"property": "how strain changes a point defect's energies", "host": "fluorite-type CoSi2", "formula": "CoSi2", "defect": "Cd on a site of Co", "symbol": "Cd_Co", "method": "Plane-wave PAW DFT, in a supercell of 96 sites with 6×6×6 k-points, Methfessel–Paxton smearing of 0.2 eV and the defect's own symmetry, at 0 K and without vibrations, dispersion or spin–orbit coupling. It started on that site and was rattled and relaxed, and no other site was searched. PBEsol relaxed the atoms to 0.005 eV/Å without strain, and to 0.01 at each strain of the series. r²SCAN and RPBE each moved the atoms again, without strain. Each method has its own lattice and elastic constants, and its cutoff's middle is 390 eV in PBEsol, 570 eV in r²SCAN and 390 eV in RPBE. Each relaxed cell was searched for lower electronic states of that symmetry. A strained one starts from the unstrained structure and magnetic order, so another form may come lower under strain. Dipoles come from the stress less the perfect supercell's, averaged over the defect's own symmetry.", "known_error": "On about 4×4×4 k-points the main method (PBEsol, or RPBE in Fe, Co and Ni) missed 63 measured volumes of solutes and vacancies in elemental metals by just over 25% of their mean size on average, with every clear sign right, which narrowly fails a mark that was set beforehand. It was worst in iron and for both vacancies that were checked, whose contractions came out about twice the measured ones. No compound was checked. The series' departures from straight lines depend on the k-mesh, and are unsure.", "definitions": "Strain and stress are positive in tension. The conventional cell's a lies along x and its b in the plane of x and y, and tensors are listed as xx, yy, zz, yz, xz and xy. The elastic dipole is minus the formation energy's slope in the strain, with the atoms' chemical potentials fixed. The relaxation volume is that energy's slope in the pressure, where 1 Å³ is 6.24 meV/GPa. It's the crystal's change of volume at a fixed number of sites. An atom's listed neighbours are only its nearest, and may leave out bonds that are over about a tenth longer. Under biaxial strain the crystal is a film on the named plane with a free face, and under uniaxial stress a bar along the named direction with free sides, both by linear elasticity.", "notes": [], "host_crystal": {"space_group": "Fm-3m", "a_b_c_Å": {"PBEsol": [5.312, 5.312, 5.312], "r²SCAN": [5.315, 5.315, 5.315], "RPBE": [5.391, 5.391, 5.391]}, "volume_per_atom_Å3": {"PBEsol": 12.49, "r²SCAN": 12.51, "RPBE": 13.05}, "bulk_modulus_GPa": {"PBEsol": 194, "r²SCAN": 197, "RPBE": 171}, "elastic_constants_in_PBEsol_GPa": {"C11": 263, "C12": 160, "C44": 96}}, "structure_in_PBEsol": {"point_group_within_0.04_Å": "m-3m", "in_words": "One Cd has 8 Si at 2.55 Å, and lies on a site of Co, which in the perfect crystal has 8 neighbours at a mean 2.30 Å.", "nearest_atoms_Å": ["Cd 0.00 0.00 0.00", "Si 1.47 1.47 1.47", "Si -1.47 -1.47 -1.47", "Si 1.47 1.47 -1.47", "Si 1.47 -1.47 1.47", "Si -1.47 1.47 -1.47", "Si 1.47 -1.47 -1.47", "Si -1.47 -1.47 1.47", "Si -1.47 1.47 1.47"]}, "Bader_charges_and_volumes_in_PBEsol": "Cd -0.55 e and 18.1 Å³; the perfect host's Co -1.17 e and 13.5 Å³; the perfect host's Si +0.58 e and 12.0 Å³", "elastic_dipole_eV": {"PBEsol": [18.9, 18.9, 18.9, 0.0, 0.0, 0.0], "r²SCAN": [19.7, 19.7, 19.7, 0.0, 0.0, 0.0], "RPBE": [18.5, 18.5, 18.5, 0.0, 0.0, 0.0]}, "relaxation_volume_Å3": {"PBEsol": 15.5, "r²SCAN": 16.0, "RPBE": 17.3}, "slopes_of_the_formation_energy": {"meV_per_%_of_biaxial_strain": {"(0 0 1)": {"PBEsol": -147, "r²SCAN": -157, "RPBE": -138}}, "meV_per_%_of_strain_under_uniaxial_stress": {"[1 0 0]": {"PBEsol": -46, "r²SCAN": -49, "RPBE": -43}}}, "agreement_of_the_methods": "Each of the defect's volumes and slopes has 3 methods. Of the 3 that aren't close to zero, they agree on every sign, and their range is a median 12% of the largest size.", "series_in_PBEsol": {"hydrostatic_pressure": {"volume_change_%": [-1.5, 0.0, 1.5], "pressure_GPa": [3.02, 0.0, -2.81], "defect": {"change_in_formation_energy_meV": [286, 0, -280], "mean_distance_from_Cd_to_its_8_nearest_Si_Å": [2.53, 2.549, 2.567]}}, "biaxial_strain_on_(0 0 1)": {"strain_%": [-2.0, -1.0, 0.0, 1.0, 2.0], "stress_GPa": [-4.57, -2.27, 0.0, 2.28, 4.63], "volume_change_per_unit_strain": 0.78, "defect": {"change_in_formation_energy_meV": [248, 136, 0, -159, -346], "mean_distance_from_Cd_to_its_8_nearest_Si_Å": [2.537, 2.54, 2.549, 2.56, 2.575]}}, "uniaxial_stress_along_[1 0 0]": {"strain_%": [-1.0, 0.0, 1.0], "stress_GPa": [-1.47, 0.0, 1.36], "volume_change_per_unit_strain": 0.24, "defect": {"change_in_formation_energy_meV": [41, 0, -50], "mean_distance_from_Cd_to_its_8_nearest_Si_Å": [2.546, 2.549, 2.552]}}}, "run_times": ["PBEsol relaxation, in the DFT code (96 atoms): 29 s on 16 vCPUs (AMD EPYC).", "PBEsol relaxation and search for lower states of the perfect supercell, in the DFT code (96 atoms): 55 s on 16 vCPUs (AMD EPYC).", "PBEsol relaxation and search for lower states, in the DFT code (96 atoms): 187 s on 16 vCPUs (AMD EPYC).", "PBEsol relaxations and searches for lower states under strain of the perfect supercell, in the DFT code, 3 runs (96 atoms): 101 to 382 s each on 16 vCPUs (AMD EPYC).", "PBEsol relaxations and searches for lower states under strain, in the DFT code, 3 runs (96 atoms): 294 to 941 s each on 16 vCPUs (AMD EPYC, AMD EPYC 9755, Intel Xeon 6975P-C).", "r²SCAN relaxation and search for lower states of the perfect supercell, in the DFT code (96 atoms): 144 s on 16 vCPUs (AMD EPYC).", "r²SCAN relaxation and search for lower states, in the DFT code (96 atoms): 421 s on 16 vCPUs (AMD EPYC).", "RPBE relaxation and search for lower states of the perfect supercell, in the DFT code (96 atoms): 84 s on 16 vCPUs (AMD EPYC).", "RPBE relaxation and search for lower states, in the DFT code (96 atoms): 355 s on 16 vCPUs (Intel Xeon)."]}